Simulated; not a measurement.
{"material": "LaIr₂ on Ge(110)", "family": "metallic compounds on silicon and germanium", "design": {"semiconductor": "Ge", "face": "(110)", "contact": "LaIr2"}, "name": "LaIr₂ on Ge(110)", "semiconductor": "Ge", "semiconductor_face": "(110)", "contact": "LaIr2", "contact_structure": "relaxed from COD 2310884", "contact_space_group": "Fd-3m", "spin": "none, so any magnetic order is left out", "terminating_element": null, "segregated_element": null, "method": "Periodic cells of alternating semiconductor and contact, each with two interfaces and its own orientation of the contact, which takes the strain. The learned potential PET-MAD chose each cell's endings and arrangement. Our DFT code then relaxed all but the semiconductor's middle in r²SCAN (PAW, 480 eV). A barrier joins r²SCAN's Fermi level to the bulk's HSE06 band edges through the electrostatic potential in that middle, with spin–orbit coupling in the valence edge. It and the interface energy are means of the cell's two interfaces. The interface energy is against the bulk semiconductor and the strained contact, whose strain energy is the learned potential's, at the chemical potentials given, which are in the middle of any range that is left free, and against the pure element for any added atoms. That with no reservoir has each cell at the potentials that favour it least, of those that the two crystals allow. A relaxation has settled once its forces are under 0.12 eV/Å and the next step promises under 0.03 eV, or once they are under 0.35 eV/Å and two steps have gained under 0.03 eV.", "check_against_measurements": {"summary": "This method failed its comparison with measurements on such contacts. Against published barriers of 12 compound contacts on Si and Ge, half of them sputtered nitrides and most with one reading, it was 0.30 eV off (root mean square). The difference between two contacts was 0.36 eV off, which is worse than the 0.26 eV of predicting none, and had the right sign in only 7 of 18 pairs that differ by 0.2 eV or more. Three of the nitrides, including the worst miss, had an amorphous layer at the interface, which the calculation lacks, but it fails without them too. SiGe and interface energies are unchecked. So these values are this method's, and aren't known to be a real contact's.", "properties": {}}, "known_limit": "In the comparison with measurements, six of the seven contacts on Ge whose electron barriers were calculated under 0.35 eV measure 0.49 to 0.60 eV. So a low calculated electron barrier on Ge, or a high one for holes, is probably not a real contact's.", "notes": ["every interface is clean and at 0 K; the search lets the outer 3 to 4 Å of each crystal mix, which for a reactive metal can take up most or all of the contact, as that may be only 11 Å thick", "the search is short and can miss the lowest arrangement, and the barriers have no image lowering or band bending", "the k-mesh is shifted to leave out the zone's centre, so states at a band's very edge aren't sampled; a negative barrier means that the Fermi level lies in the band, and its size is rough", "VASP supplied the band edges' small steps from the k-mesh to the true extrema, and the spin–orbit shift"], "caution": "Some of these results are doubtful; see the notes after them.", "electron_barrier_eV": 0.39, "hole_barrier_eV": 0.26, "hse06_band_gap_eV": 0.65, "interface_energy_J_per_m2": 0.02, "interface_energy_with_no_reservoir_J_per_m2": 0.66, "values_are": "means over the cells", "cells_without_a_result": 0, "barrier_standard_error_eV": 0.08, "barrier_standard_error_is": "from the 0.14 eV by which such a contact's cells usually scatter", "chemical_potentials_against_the_elements_eV": {"Ge": 0.0, "La": -1.18, "Ir": -0.59}, "cells": [{"contact_face": "(110)", "contact_strains_percent": [4.2, 4.2], "area_angstrom2": 45.6, "formula": "Ge54Ir22La14", "electron_barrier_eV": 0.46, "hole_barrier_eV": 0.2, "interface_energy_J_per_m2": -0.09, "k_mesh": [6, 4, 1], "largest_force_eV_per_angstrom": 0.098, "relaxation_settled": true, "thickest_mixed_layer_angstrom": 2.7, "contact_atoms": 36, "contact_atoms_over_3.6_angstrom_from_the_semiconductors": 18, "structure_from_the_learned_potential": {"lattice_angstrom": [[0.0, 5.676, 0.0], [-8.027, 0.0, 0.0], [3.592, 0.396, 43.43]], "species": ["Ir", "La", "La", "Ir", "Ir", "Ir", "Ge", "Ge", "La", "Ge", "Ir", "Ge", "Ir", "La", "Ge", "Ge", "Ge", "Ge", "Ge", "Ge", "Ge", "Ge", "Ge", "Ge", "Ge", "Ge", "Ge", "Ge", "Ge", "Ge", "Ge", "Ge", "Ge", "Ge", "Ge", "Ge", "Ge", "Ge", "Ge", "Ge", "Ge", "Ge", "Ge", "Ge", "Ge", "Ge", "Ge", "Ge", "Ge", "Ge", "Ge", "Ge", "Ge", "Ge", "Ge", "Ge", "Ge", "Ge", "Ge", "Ge", "Ge", "La", "La", "Ge", "Ge", "Ge", "La", "Ir", "La", "Ir", "Ir", "Ir", "Ir", "Ir", "La", "La", "Ir", "Ir", "Ir", "Ir", "La", "La", "Ir", "Ir", "Ir", "Ir", "La", "La", "Ir", "Ir"], "cartesian_positions_angstrom": [[-2.982, 1.985, -18.502], [-0.195, 3.296, -18.398], [-6.088, 0.2, -18.287], [-3.148, 4.681, -18.247], [-1.109, 0.594, -16.989], [-5.128, 2.747, -16.942], [-3.566, 0.818, -16.456], [-7.277, 1.736, -15.896], [-2.439, 3.875, -15.397], [-6.068, 3.996, -15.126], [-7.784, 5.514, -14.382], [-1.826, 1.081, -14.066], [-7.928, 2.707, -13.75], [-5.008, 1.052, -13.715], [-3.917, 4.217, -12.335], [-7.947, 4.702, -12.114], [-1.848, 2.864, -12.033], [-6.124, 3.094, -11.857], [-3.981, 5.619, -10.195], [-5.989, 1.422, -10.054], [-2.033, 1.457, -10.022], [-0.026, 0.095, -9.942], [-4.016, 4.303, -8.078], [-5.98, 2.821, -8.036], [-8.013, 4.229, -8.03], [-2.033, 2.858, -8.018], [-6.02, 1.419, -6.02], [-2.007, 1.419, -6.02], [-4.013, 0.0, -6.02], [0.0, 0.0, -6.02], [-4.013, 4.257, -4.013], [0.0, 4.257, -4.013], [-2.007, 2.838, -4.013], [-6.02, 2.838, -4.013], [-2.007, 1.419, -2.007], [-6.02, 1.419, -2.007], [0.0, 0.0, -2.007], [-4.013, 0.0, -2.007], [0.0, 4.257, 0.0], [-4.013, 4.257, 0.0], [-6.02, 2.838, 0.0], [-2.007, 2.838, 0.0], [-6.02, 1.419, 2.007], [-2.007, 1.419, 2.007], [-4.013, 0.0, 2.007], [0.0, 0.0, 2.007], [-4.013, 4.257, 4.013], [0.0, 4.257, 4.013], [-2.007, 2.838, 4.013], [-6.02, 2.838, 4.013], [-2.007, 1.419, 6.02], [-6.02, 1.419, 6.02], [0.0, 0.0, 6.02], [-4.013, 0.0, 6.02], [-2.02, 2.821, 8.051], [-4.154, 4.387, 8.1], [0.004, 4.247, 8.072], [-5.969, 2.723, 8.105], [-5.391, 0.689, 9.657], [-7.77, 5.581, 10.185], [-1.585, 1.623, 10.232], [-2.643, 4.422, 10.751], [-7.028, 2.896, 11.536], [-4.119, 1.433, 11.777], [-1.252, 3.694, 13.471], [-5.96, 0.672, 13.461], [-2.26, 0.816, 14.458], [-7.54, 2.211, 14.571], [-4.572, 3.573, 14.603], [-7.503, 4.96, 14.718], [-5.411, 0.794, 15.884], [-1.607, 3.626, 15.922], [-3.491, 2.173, 17.152], [-3.494, 5.077, 17.149], [-0.467, 0.779, 17.271], [-6.556, 3.615, 17.278], [-5.515, 0.771, 18.525], [-1.52, 3.626, 18.547], [-7.54, 5.058, 19.834], [-7.538, 2.201, 19.838], [-4.438, 3.626, 19.828], [-2.572, 0.791, 19.865], [-1.523, 3.619, 21.184], [-5.517, 0.802, 21.165], [-3.519, 2.2, 22.518], [-3.518, 5.043, 22.487], [-0.462, 0.815, 22.47], [-6.566, 3.669, 22.334], [-5.506, 0.802, 23.797], [-1.541, 3.601, 23.832]]}, "structure_relaxed_in_r2scan": {"lattice_angstrom": [[0.0, 5.676, 0.0], [-8.027, 0.0, 0.0], [3.581, 0.367, 43.437]], "species": ["Ir", "La", "La", "Ir", "Ir", "Ir", "Ge", "Ge", "La", "Ge", "Ir", "Ge", "Ir", "La", "Ge", "Ge", "Ge", "Ge", "Ge", "Ge", "Ge", "Ge", "Ge", "Ge", "Ge", "Ge", "Ge", "Ge", "Ge", "Ge", "Ge", "Ge", "Ge", "Ge", "Ge", "Ge", "Ge", "Ge", "Ge", "Ge", "Ge", "Ge", "Ge", "Ge", "Ge", "Ge", "Ge", "Ge", "Ge", "Ge", "Ge", "Ge", "Ge", "Ge", "Ge", "Ge", "Ge", "Ge", "Ge", "Ge", "Ge", "La", "La", "Ge", "Ge", "Ge", "La", "Ir", "La", "Ir", "Ir", "Ir", "Ir", "Ir", "La", "La", "Ir", "Ir", "Ir", "Ir", "La", "La", "Ir", "Ir", "Ir", "Ir", "La", "La", "Ir", "Ir"], "cartesian_positions_angstrom": [[-3.015, 1.951, -18.528], [-0.245, 3.33, -18.407], [-6.132, 0.227, -18.245], [-3.227, 4.652, -18.164], [-1.151, 0.611, -16.968], [-5.122, 2.825, -16.972], [-3.614, 0.858, -16.441], [-7.318, 1.795, -15.897], [-2.407, 3.916, -15.376], [-6.097, 4.025, -15.168], [-7.737, 5.553, -14.378], [-1.788, 1.092, -14.043], [-7.905, 2.748, -13.722], [-5.011, 1.08, -13.73], [-3.888, 4.227, -12.329], [-7.89, 4.731, -12.123], [-1.819, 2.853, -12.05], [-6.098, 3.104, -11.835], [-3.971, 5.598, -10.175], [-5.982, 1.421, -10.046], [-2.031, 1.457, -10.036], [-0.028, 0.086, -9.935], [-4.012, 4.29, -8.062], [-5.98, 2.823, -8.026], [-8.017, 4.224, -8.026], [-2.031, 2.853, -8.017], [-6.02, 1.419, -6.02], [-2.007, 1.419, -6.02], [-4.013, 0.0, -6.02], [0.0, 0.0, -6.02], [-4.013, 4.257, -4.013], [0.0, 4.257, -4.013], [-2.007, 2.838, -4.013], [-6.02, 2.838, -4.013], [-2.007, 1.419, -2.007], [-6.02, 1.419, -2.007], [0.0, 0.0, -2.007], [-4.013, 0.0, -2.007], [0.0, 4.257, 0.0], [-4.013, 4.257, 0.0], [-6.02, 2.838, 0.0], [-2.007, 2.838, 0.0], [-6.02, 1.419, 2.007], [-2.007, 1.419, 2.007], [-4.013, 0.0, 2.007], [0.0, 0.0, 2.007], [-4.013, 4.257, 4.013], [0.0, 4.257, 4.013], [-2.007, 2.838, 4.013], [-6.02, 2.838, 4.013], [-2.007, 1.419, 6.02], [-6.02, 1.419, 6.02], [0.0, 0.0, 6.02], [-4.013, 0.0, 6.02], [-1.986, 2.846, 8.053], [-4.118, 4.381, 8.087], [0.044, 4.257, 8.051], [-5.936, 2.715, 8.107], [-5.376, 0.742, 9.699], [-7.771, 5.592, 10.151], [-1.529, 1.658, 10.216], [-2.613, 4.434, 10.805], [-7.076, 2.969, 11.688], [-4.09, 1.41, 11.836], [-1.308, 3.65, 13.539], [-5.962, 0.571, 13.498], [-2.322, 0.758, 14.462], [-7.562, 2.141, 14.521], [-4.564, 3.532, 14.629], [-7.559, 4.927, 14.777], [-5.384, 0.872, 15.912], [-1.709, 3.559, 15.958], [-3.488, 2.11, 17.234], [-3.498, 5.069, 17.254], [-0.487, 0.781, 17.232], [-6.59, 3.601, 17.226], [-5.57, 0.668, 18.538], [-1.517, 3.724, 18.564], [-7.565, 5.039, 19.849], [-7.548, 2.19, 19.89], [-4.514, 3.611, 19.817], [-2.507, 0.783, 19.909], [-1.521, 3.511, 21.213], [-5.536, 0.874, 21.175], [-3.576, 2.209, 22.496], [-3.527, 5.033, 22.472], [-0.487, 0.798, 22.532], [-6.554, 3.7, 22.372], [-5.506, 0.79, 23.804], [-1.597, 3.628, 23.82]]}}, {"contact_face": "(100)", "contact_strains_percent": [4.2, -1.7], "area_angstrom2": 91.1, "formula": "Ge104Ir34La23", "electron_barrier_eV": 0.35, "hole_barrier_eV": 0.3, "interface_energy_J_per_m2": 0.07, "rough_electron_barriers_at_the_semiconductors_upper_and_lower_faces_from_the_field_in_its_middle_eV": [0.19, 0.5], "depth_of_the_deepest_atom_whose_bonding_differs_from_the_bulks_angstrom": 3.8, "k_mesh": [4, 2, 1], "largest_force_eV_per_angstrom": 0.045, "relaxation_settled": true, "thickest_mixed_layer_angstrom": 3.7, "contact_atoms": 57, "contact_atoms_over_3.6_angstrom_from_the_semiconductors": 24, "structure_from_the_learned_potential": {"lattice_angstrom": [[-8.027, 0.0, 0.0], [-4.013, -11.351, 0.0], [1.873, 1.79, 38.092]], "species": ["Ir", "Ir", "Ir", "Ir", "Ir", "Ir", "La", "La", "La", "Ge", "Ir", "Ir", "Ir", "Ir", "Ge", "Ir", "La", "La", "Ge", "Ge", "Ge", "Ge", "Ge", "Ge", "Ge", "La", "La", "Ge", "Ge", "Ge", "Ge", "Ge", "Ge", "Ge", "Ge", "Ge", "Ge", "Ge", "Ge", "Ge", "Ge", "Ge", "Ge", "Ge", "Ge", "Ge", "Ge", "Ge", "Ge", "Ge", "Ge", "Ge", "Ge", "Ge", "Ge", "Ge", "Ge", "Ge", "Ge", "Ge", "Ge", "Ge", "Ge", "Ge", "Ge", "Ge", "Ge", "Ge", "Ge", "Ge", "Ge", "Ge", "Ge", "Ge", "Ge", "Ge", "Ge", "Ge", "Ge", "Ge", "Ge", "Ge", "Ge", "Ge", "Ge", "Ge", "Ge", "Ge", "Ge", "Ge", "Ge", "Ge", "Ge", "Ge", "Ge", "Ge", "Ge", "Ge", "Ge", "Ge", "Ge", "Ge", "Ge", "Ge", "Ge", "Ge", "Ge", "Ge", "Ge", "Ge", "Ge", "Ge", "Ge", "Ge", "La", "La", "Ge", "Ge", "Ge", "Ge", "Ge", "Ge", "La", "La", "Ir", "Ir", "Ge", "Ir", "Ir", "Ir", "Ge", "La", "La", "La", "Ir", "Ir", "Ir", "Ir", "Ir", "Ir", "La", "La", "La", "Ir", "Ir", "Ir", "Ir", "Ir", "Ir", "La", "La", "La", "Ir", "Ir", "Ir", "Ir", "Ir", "Ir", "La", "La", "La"], "cartesian_positions_angstrom": [[-9.783, -6.514, -16.356], [-7.789, -4.708, -16.183], [-5.731, -10.389, -16.161], [-5.825, -2.917, -16.11], [-3.7, -0.904, -16.057], [-3.704, -8.499, -15.981], [-8.821, -9.477, -15.411], [-0.843, -1.887, -15.3], [-4.841, -5.782, -15.236], [-5.679, -1.059, -14.536], [-7.822, -6.694, -14.391], [-5.897, -8.608, -14.238], [-1.825, -4.659, -14.13], [-11.568, -10.679, -14.077], [-10.255, -7.055, -14.058], [-4.012, -2.688, -13.671], [-7.054, -4.149, -13.121], [-6.644, -11.182, -12.915], [-3.917, -8.552, -12.872], [-7.778, -8.343, -12.582], [-1.818, -2.817, -12.389], [-3.768, -4.814, -12.412], [-9.752, -10.042, -12.397], [-7.713, -1.063, -12.23], [-5.206, -1.957, -11.642], [-10.0, -7.002, -10.95], [-5.742, -7.024, -10.905], [-2.094, -3.99, -10.198], [-7.887, -5.105, -10.046], [-6.163, -9.991, -10.064], [-5.593, -4.012, -10.034], [-0.147, -0.07, -9.984], [-4.151, -0.228, -9.955], [-10.119, -10.109, -9.916], [-4.002, -6.93, -8.233], [-7.979, -6.965, -8.145], [-5.984, -8.516, -8.036], [-2.05, -2.846, -8.017], [-8.058, -1.473, -7.999], [-10.054, -8.441, -8.017], [-6.014, -2.827, -7.968], [-4.025, -1.46, -7.898], [-10.033, -9.932, -6.02], [-6.02, -9.932, -6.02], [-6.02, -4.257, -6.02], [-2.007, -4.257, -6.02], [-8.027, -5.676, -6.02], [-4.013, -5.676, -6.02], [-8.027, -11.351, -6.02], [-4.013, -11.351, -6.02], [-8.027, -7.095, -4.013], [-4.013, -7.095, -4.013], [-4.013, -1.419, -4.013], [-8.027, -1.419, -4.013], [-6.02, -2.838, -4.013], [-2.007, -2.838, -4.013], [-6.02, -8.514, -4.013], [-10.033, -8.514, -4.013], [-6.02, -4.257, -2.007], [-2.007, -4.257, -2.007], [-6.02, -9.932, -2.007], [-10.033, -9.932, -2.007], [-8.027, -11.351, -2.007], [-4.013, -11.351, -2.007], [-4.013, -5.676, -2.007], [-8.027, -5.676, -2.007], [-4.013, -1.419, 0.0], [-8.027, -1.419, 0.0], [-4.013, -7.095, 0.0], [-8.027, -7.095, 0.0], [-6.02, -8.514, 0.0], [-10.033, -8.514, 0.0], [-2.007, -2.838, 0.0], [-6.02, -2.838, 0.0], [-6.02, -9.932, 2.007], [-10.033, -9.932, 2.007], [-2.007, -4.257, 2.007], [-6.02, -4.257, 2.007], [-4.013, -5.676, 2.007], [-8.027, -5.676, 2.007], [-4.013, -11.351, 2.007], [-8.027, -11.351, 2.007], [-4.013, -7.095, 4.013], [-8.027, -7.095, 4.013], [-8.027, -1.419, 4.013], [-4.013, -1.419, 4.013], [-2.007, -2.838, 4.013], [-6.02, -2.838, 4.013], [-10.033, -8.514, 4.013], [-6.02, -8.514, 4.013], [-2.007, -4.257, 6.02], [-6.02, -4.257, 6.02], [-10.033, -9.932, 6.02], [-6.02, -9.932, 6.02], [-4.013, -11.351, 6.02], [-8.027, -11.351, 6.02], [-8.027, -5.676, 6.02], [-4.013, -5.676, 6.02], [-10.042, -8.443, 7.907], [-4.027, -7.115, 7.956], [-8.02, -7.121, 7.962], [-6.04, -8.494, 7.976], [-7.99, -1.404, 8.124], [-4.055, -1.362, 8.119], [-2.003, -2.84, 8.124], [-5.987, -2.932, 8.138], [-4.045, -11.017, 10.016], [-10.154, -9.52, 10.046], [-3.876, -5.93, 10.046], [-7.9, -5.877, 10.03], [-6.185, -9.734, 10.069], [-1.881, -4.48, 10.079], [-8.291, -11.16, 10.11], [-5.923, -4.444, 10.156], [-2.122, -1.406, 11.297], [-6.3, -1.837, 11.642], [-2.942, -7.718, 11.789], [-7.954, -6.756, 12.382], [-6.007, -8.819, 12.414], [-1.75, -4.463, 12.663], [-3.955, -3.074, 12.766], [-3.967, -10.892, 12.793], [-5.06, -5.76, 13.086], [-8.91, -9.908, 13.166], [-9.973, -6.771, 13.831], [-3.927, -8.613, 13.863], [-1.247, -1.766, 14.173], [-6.084, -10.652, 14.131], [-7.805, -4.861, 14.131], [-3.981, -1.221, 14.358], [-6.003, -3.024, 14.533], [-6.972, -7.734, 15.224], [-6.854, -0.116, 15.5], [-2.929, -4.043, 15.488], [-9.938, -8.584, 15.982], [-3.964, -6.796, 15.999], [-8.024, -2.901, 16.099], [-5.92, -4.878, 16.179], [-7.958, -10.524, 16.192], [-1.992, -0.979, 16.361], [-4.841, -1.991, 17.356], [-4.938, -9.525, 17.077], [-8.865, -5.846, 17.074], [-5.917, -6.769, 18.037], [-1.873, -2.966, 18.179], [-9.974, -10.444, 18.078], [-3.892, -4.923, 18.077], [-7.981, -1.049, 18.169], [-7.948, -8.609, 18.03], [-6.955, -3.862, 19.001], [-2.899, -0.009, 19.184], [-2.913, -7.627, 18.982], [-1.928, -4.899, 20.015], [-5.914, -1.033, 20.019], [-5.885, -8.634, 20.004], [-7.925, -6.72, 19.96], [-3.92, -2.992, 20.037], [-3.912, -10.502, 20.021], [-0.986, -1.993, 21.049], [-9.05, -9.497, 20.864], [-4.9, -5.804, 20.891]]}, "structure_relaxed_in_r2scan": {"lattice_angstrom": [[-8.027, 0.0, 0.0], [-4.013, -11.351, 0.0], [1.912, 1.771, 38.039]], "species": ["Ir", "Ir", "Ir", "Ir", "Ir", "Ir", "La", "La", "La", "Ge", "Ir", "Ir", "Ir", "Ir", "Ge", "Ir", "La", "La", "Ge", "Ge", "Ge", "Ge", "Ge", "Ge", "Ge", "La", "La", "Ge", "Ge", "Ge", "Ge", "Ge", "Ge", "Ge", "Ge", "Ge", "Ge", "Ge", "Ge", "Ge", "Ge", "Ge", "Ge", "Ge", "Ge", "Ge", "Ge", "Ge", "Ge", "Ge", "Ge", "Ge", "Ge", "Ge", "Ge", "Ge", "Ge", "Ge", "Ge", "Ge", "Ge", "Ge", "Ge", "Ge", "Ge", "Ge", "Ge", "Ge", "Ge", "Ge", "Ge", "Ge", "Ge", "Ge", "Ge", "Ge", "Ge", "Ge", "Ge", "Ge", "Ge", "Ge", "Ge", "Ge", "Ge", "Ge", "Ge", "Ge", "Ge", "Ge", "Ge", "Ge", "Ge", "Ge", "Ge", "Ge", "Ge", "Ge", "Ge", "Ge", "Ge", "Ge", "Ge", "Ge", "Ge", "Ge", "Ge", "Ge", "Ge", "Ge", "Ge", "Ge", "Ge", "Ge", "La", "La", "Ge", "Ge", "Ge", "Ge", "Ge", "Ge", "La", "La", "Ir", "Ir", "Ge", "Ir", "Ir", "Ir", "Ge", "La", "La", "La", "Ir", "Ir", "Ir", "Ir", "Ir", "Ir", "La", "La", "La", "Ir", "Ir", "Ir", "Ir", "Ir", "Ir", "La", "La", "La", "Ir", "Ir", "Ir", "Ir", "Ir", "Ir", "La", "La", "La"], "cartesian_positions_angstrom": [[-9.805, -6.504, -16.355], [-7.838, -4.679, -16.158], [-5.71, -10.418, -16.159], [-5.866, -2.968, -16.037], [-3.621, -0.907, -16.02], [-3.668, -8.47, -15.946], [-8.8, -9.51, -15.407], [-0.815, -1.945, -15.229], [-4.873, -5.798, -15.241], [-5.65, -1.048, -14.578], [-7.879, -6.7, -14.38], [-5.919, -8.613, -14.28], [-1.854, -4.724, -14.118], [-11.585, -10.69, -14.114], [-10.319, -7.111, -14.066], [-4.025, -2.679, -13.7], [-7.04, -4.127, -13.071], [-6.602, -11.197, -12.898], [-3.979, -8.612, -12.846], [-7.747, -8.332, -12.588], [-1.85, -2.875, -12.391], [-3.821, -4.838, -12.456], [-9.756, -10.029, -12.412], [-7.665, -1.061, -12.246], [-5.186, -1.941, -11.635], [-9.981, -7.01, -10.972], [-5.731, -6.992, -10.902], [-2.144, -4.008, -10.191], [-7.896, -5.082, -10.025], [-6.132, -9.972, -10.079], [-5.569, -4.011, -10.036], [-0.132, -0.076, -9.989], [-4.125, -0.227, -9.945], [-10.096, -10.116, -9.919], [-3.991, -6.914, -8.232], [-7.965, -6.954, -8.139], [-5.969, -8.518, -8.032], [-2.03, -2.851, -8.011], [-8.04, -1.472, -7.998], [-10.049, -8.434, -8.025], [-5.999, -2.827, -7.963], [-4.004, -1.466, -7.889], [-10.033, -9.932, -6.02], [-6.02, -9.932, -6.02], [-6.02, -4.257, -6.02], [-2.007, -4.257, -6.02], [-8.027, -5.676, -6.02], [-4.013, -5.676, -6.02], [-8.027, -11.351, -6.02], [-4.013, -11.351, -6.02], [-8.027, -7.095, -4.013], [-4.013, -7.095, -4.013], [-4.013, -1.419, -4.013], [-8.027, -1.419, -4.013], [-6.02, -2.838, -4.013], [-2.007, -2.838, -4.013], [-6.02, -8.514, -4.013], [-10.033, -8.514, -4.013], [-6.02, -4.257, -2.007], [-2.007, -4.257, -2.007], [-6.02, -9.932, -2.007], [-10.033, -9.932, -2.007], [-8.027, -11.351, -2.007], [-4.013, -11.351, -2.007], [-4.013, -5.676, -2.007], [-8.027, -5.676, -2.007], [-4.013, -1.419, 0.0], [-8.027, -1.419, 0.0], [-4.013, -7.095, 0.0], [-8.027, -7.095, 0.0], [-6.02, -8.514, 0.0], [-10.033, -8.514, 0.0], [-2.007, -2.838, 0.0], [-6.02, -2.838, 0.0], [-6.02, -9.932, 2.007], [-10.033, -9.932, 2.007], [-2.007, -4.257, 2.007], [-6.02, -4.257, 2.007], [-4.013, -5.676, 2.007], [-8.027, -5.676, 2.007], [-4.013, -11.351, 2.007], [-8.027, -11.351, 2.007], [-4.013, -7.095, 4.013], [-8.027, -7.095, 4.013], [-8.027, -1.419, 4.013], [-4.013, -1.419, 4.013], [-2.007, -2.838, 4.013], [-6.02, -2.838, 4.013], [-10.033, -8.514, 4.013], [-6.02, -8.514, 4.013], [-2.007, -4.257, 6.02], [-6.02, -4.257, 6.02], [-10.033, -9.932, 6.02], [-6.02, -9.932, 6.02], [-4.013, -11.351, 6.02], [-8.027, -11.351, 6.02], [-8.027, -5.676, 6.02], [-4.013, -5.676, 6.02], [-10.05, -8.435, 7.885], [-4.035, -7.107, 7.954], [-8.022, -7.119, 7.968], [-6.04, -8.503, 7.976], [-7.998, -1.408, 8.128], [-4.078, -1.348, 8.11], [-2.02, -2.838, 8.146], [-5.982, -2.944, 8.143], [-4.075, -11.028, 10.051], [-10.184, -9.5, 10.029], [-3.88, -5.934, 10.054], [-7.88, -5.88, 10.038], [-6.207, -9.71, 10.1], [-1.869, -4.494, 10.09], [-8.34, -11.145, 10.116], [-5.919, -4.416, 10.202], [-2.215, -1.407, 11.323], [-6.36, -1.853, 11.713], [-2.939, -7.725, 11.795], [-7.98, -6.737, 12.408], [-6.005, -8.835, 12.453], [-1.732, -4.48, 12.67], [-4.001, -3.101, 12.766], [-3.992, -10.893, 12.821], [-5.045, -5.8, 13.149], [-8.914, -9.892, 13.198], [-10.015, -6.784, 13.853], [-3.911, -8.637, 13.885], [-1.11, -1.754, 14.099], [-6.096, -10.657, 14.145], [-7.793, -4.881, 14.131], [-3.941, -1.2, 14.333], [-6.01, -3.065, 14.484], [-6.979, -7.721, 15.226], [-6.824, -0.126, 15.509], [-2.86, -3.968, 15.441], [-9.939, -8.612, 15.976], [-3.93, -6.773, 15.992], [-7.991, -2.896, 16.111], [-5.856, -4.858, 16.186], [-7.936, -10.532, 16.198], [-1.923, -0.985, 16.325], [-4.797, -1.992, 17.279], [-4.949, -9.546, 17.026], [-8.85, -5.794, 17.017], [-5.886, -6.78, 18.03], [-1.849, -2.948, 18.206], [-9.924, -10.451, 18.078], [-3.881, -4.926, 18.055], [-7.97, -1.06, 18.181], [-7.934, -8.596, 18.014], [-6.92, -3.869, 18.963], [-2.879, -0.041, 19.179], [-2.893, -7.651, 18.902], [-1.909, -4.94, 19.958], [-5.89, -1.074, 19.96], [-5.835, -8.626, 19.967], [-7.92, -6.72, 19.903], [-3.912, -2.959, 19.978], [-3.905, -10.487, 19.944], [-0.966, -1.992, 21.07], [-9.046, -9.51, 20.821], [-4.89, -5.789, 20.848]]}}, {"contact_face": "(100)", "contact_strains_percent": [4.2, -1.7], "area_angstrom2": 91.1, "formula": "Ge102Ir35La24", "electron_barrier_eV": 0.37, "hole_barrier_eV": 0.28, "interface_energy_J_per_m2": 0.1, "depth_of_the_deepest_atom_whose_bonding_differs_from_the_bulks_angstrom": 3.9, "k_mesh": [6, 2, 1], "largest_force_eV_per_angstrom": 0.032, "relaxation_settled": true, "thickest_mixed_layer_angstrom": 3.2, "contact_atoms": 59, "contact_atoms_over_3.6_angstrom_from_the_semiconductors": 28, "structure_from_the_learned_potential": {"lattice_angstrom": [[0.0, 5.676, 0.0], [-16.053, 0.0, 0.0], [2.319, -1.6, 37.998]], "species": ["Ir", "Ir", "Ir", "Ir", "Ir", "Ir", "La", "La", "La", "Ge", "Ir", "Ir", "Ir", "Ir", "Ir", "La", "La", "La", "Ge", "Ge", "Ge", "Ge", "Ge", "Ge", "Ge", "La", "Ge", "Ge", "Ge", "Ge", "Ge", "Ge", "Ge", "Ge", "Ge", "Ge", "Ge", "Ge", "Ge", "Ge", "Ge", "Ge", "Ge", "Ge", "Ge", "Ge", "Ge", "Ge", "Ge", "Ge", "Ge", "Ge", "Ge", "Ge", "Ge", "Ge", "Ge", "Ge", "Ge", "Ge", "Ge", "Ge", "Ge", "Ge", "Ge", "Ge", "Ge", "Ge", "Ge", "Ge", "Ge", "Ge", "Ge", "Ge", "Ge", "Ge", "Ge", "Ge", "Ge", "Ge", "Ge", "Ge", "Ge", "Ge", "Ge", "Ge", "Ge", "Ge", "Ge", "Ge", "Ge", "Ge", "Ge", "Ge", "Ge", "Ge", "Ge", "Ge", "Ge", "Ge", "Ge", "Ge", "Ge", "Ge", "Ge", "Ge", "Ge", "Ge", "Ge", "Ge", "Ge", "Ge", "Ge", "La", "La", "La", "Ge", "Ge", "Ge", "Ge", "Ge", "Ge", "La", "La", "Ge", "Ir", "Ir", "Ir", "Ir", "Ir", "Ir", "La", "La", "La", "Ir", "Ir", "Ir", "Ir", "Ir", "Ir", "La", "La", "La", "Ir", "Ir", "Ir", "Ir", "Ir", "Ir", "La", "La", "La", "Ir", "Ir", "Ir", "Ir", "Ir", "Ir", "La", "La", "La"], "cartesian_positions_angstrom": [[-1.616, 5.518, -16.101], [-7.003, 5.628, -16.134], [-1.646, 2.7, -16.059], [-12.255, 2.734, -16.062], [-6.997, 2.697, -16.092], [-12.249, 5.503, -16.054], [-14.865, 1.317, -15.342], [-9.729, 1.31, -15.41], [-4.378, 1.552, -15.216], [-8.283, 4.175, -14.572], [-0.235, 4.135, -14.259], [-10.738, 4.124, -14.15], [-2.913, 4.098, -13.999], [-13.426, 3.983, -13.88], [-5.969, 4.096, -13.731], [-1.58, 1.15, -13.354], [-7.167, 1.143, -13.144], [-12.077, 1.132, -12.993], [-14.935, 5.47, -12.642], [-4.353, 5.623, -12.658], [-14.895, 2.534, -12.415], [-9.574, 2.804, -12.27], [-1.201, 3.865, -11.962], [-11.925, 3.916, -11.889], [-7.3, 3.798, -11.665], [-4.162, 2.979, -11.349], [-16.018, 5.55, -10.184], [-10.017, 1.38, -10.184], [-14.065, 1.517, -10.154], [-1.869, 1.445, -10.105], [-4.04, 0.106, -10.042], [-12.054, 5.643, -10.052], [-8.044, 5.533, -10.025], [-6.239, 1.46, -9.959], [-10.046, 2.772, -8.09], [-3.996, 4.266, -8.055], [-1.963, 2.822, -8.058], [-14.03, 2.829, -8.055], [-16.018, 4.267, -8.061], [-12.026, 4.252, -8.028], [-6.039, 2.865, -7.98], [-8.069, 4.225, -7.976], [-14.047, 1.419, -6.02], [-10.033, 1.419, -6.02], [-6.02, 1.419, -6.02], [-2.007, 1.419, -6.02], [-12.04, 0.0, -6.02], [-8.027, 0.0, -6.02], [-4.013, 0.0, -6.02], [0.0, 0.0, -6.02], [-12.04, 4.257, -4.013], [-8.027, 4.257, -4.013], [-4.013, 4.257, -4.013], [0.0, 4.257, -4.013], [-10.033, 2.838, -4.013], [-6.02, 2.838, -4.013], [-2.007, 2.838, -4.013], [-14.047, 2.838, -4.013], [-10.033, 1.419, -2.007], [-6.02, 1.419, -2.007], [-2.007, 1.419, -2.007], [-14.047, 1.419, -2.007], [-8.027, 0.0, -2.007], [-4.013, 0.0, -2.007], [0.0, 0.0, -2.007], [-12.04, 0.0, -2.007], [-8.027, 4.257, 0.0], [-4.013, 4.257, 0.0], [0.0, 4.257, 0.0], [-12.04, 4.257, 0.0], [-6.02, 2.838, 0.0], [-2.007, 2.838, 0.0], [-14.047, 2.838, 0.0], [-10.033, 2.838, 0.0], [-6.02, 1.419, 2.007], [-2.007, 1.419, 2.007], [-14.047, 1.419, 2.007], [-10.033, 1.419, 2.007], [-4.013, 0.0, 2.007], [0.0, 0.0, 2.007], [-12.04, 0.0, 2.007], [-8.027, 0.0, 2.007], [-4.013, 4.257, 4.013], [0.0, 4.257, 4.013], [-12.04, 4.257, 4.013], [-8.027, 4.257, 4.013], [-2.007, 2.838, 4.013], [-14.047, 2.838, 4.013], [-10.033, 2.838, 4.013], [-6.02, 2.838, 4.013], [-2.007, 1.419, 6.02], [-14.047, 1.419, 6.02], [-10.033, 1.419, 6.02], [-6.02, 1.419, 6.02], [0.0, 0.0, 6.02], [-12.04, 0.0, 6.02], [-8.027, 0.0, 6.02], [-4.013, 0.0, 6.02], [-9.988, 2.595, 8.11], [-2.004, 2.926, 7.927], [-8.143, 4.203, 8.027], [-4.045, 4.271, 8.011], [-14.038, 2.846, 8.05], [-0.004, 4.305, 8.066], [-6.096, 2.774, 8.168], [-11.672, 0.016, 9.87], [-11.923, 4.133, 7.967], [-13.884, 1.21, 9.984], [-8.624, 5.804, 9.904], [-3.831, 0.182, 9.968], [-1.892, 1.805, 10.058], [-0.123, 0.151, 10.054], [-6.319, 0.978, 10.241], [-10.453, 2.51, 11.101], [-4.484, 3.057, 11.032], [-14.208, 3.976, 11.517], [-11.497, 5.349, 12.439], [-13.671, 1.211, 12.548], [-8.703, 5.321, 12.47], [-3.245, 5.458, 12.531], [-0.579, 5.406, 12.606], [-6.001, 5.41, 12.631], [-1.779, 2.564, 13.279], [-7.316, 2.515, 13.255], [-12.208, 2.648, 14.003], [-10.102, 1.163, 13.968], [-4.567, 3.908, 14.112], [-10.076, 3.916, 14.028], [-4.583, 1.223, 14.121], [-15.423, 1.167, 14.24], [-15.45, 3.987, 14.294], [-12.846, 5.419, 15.232], [-1.991, 5.395, 15.422], [-7.383, 5.373, 15.361], [-13.947, 2.591, 16.014], [-8.632, 2.522, 15.991], [-3.266, 2.575, 16.106], [-5.944, 2.555, 16.051], [-0.569, 2.485, 16.237], [-11.255, 2.503, 16.247], [-4.668, 5.416, 17.117], [-15.358, 5.373, 17.25], [-10.117, 5.362, 17.071], [-1.968, 1.183, 18.129], [-12.687, 1.122, 18.092], [-7.347, 1.13, 17.977], [-1.969, 3.964, 18.109], [-12.67, 3.946, 18.086], [-7.346, 3.949, 17.98], [-4.599, 2.571, 18.964], [-15.313, 2.525, 19.073], [-10.0, 2.533, 18.941], [-3.321, 5.45, 19.97], [-14.018, 5.346, 20.016], [-8.687, 5.367, 19.897], [-0.663, 5.399, 20.052], [-11.311, 5.378, 19.996], [-5.973, 5.375, 19.897], [-2.02, 2.703, 21.053], [-12.556, 2.54, 20.967], [-7.356, 2.537, 20.695]]}, "structure_relaxed_in_r2scan": {"lattice_angstrom": [[0.0, 5.676, 0.0], [-16.053, 0.0, 0.0], [2.511, -1.568, 37.871]], "species": ["Ir", "Ir", "Ir", "Ir", "Ir", "Ir", "La", "La", "La", "Ge", "Ir", "Ir", "Ir", "Ir", "Ir", "La", "La", "La", "Ge", "Ge", "Ge", "Ge", "Ge", "Ge", "Ge", "La", "Ge", "Ge", "Ge", "Ge", "Ge", "Ge", "Ge", "Ge", "Ge", "Ge", "Ge", "Ge", "Ge", "Ge", "Ge", "Ge", "Ge", "Ge", "Ge", "Ge", "Ge", "Ge", "Ge", "Ge", "Ge", "Ge", "Ge", "Ge", "Ge", "Ge", "Ge", "Ge", "Ge", "Ge", "Ge", "Ge", "Ge", "Ge", "Ge", "Ge", "Ge", "Ge", "Ge", "Ge", "Ge", "Ge", "Ge", "Ge", "Ge", "Ge", "Ge", "Ge", "Ge", "Ge", "Ge", "Ge", "Ge", "Ge", "Ge", "Ge", "Ge", "Ge", "Ge", "Ge", "Ge", "Ge", "Ge", "Ge", "Ge", "Ge", "Ge", "Ge", "Ge", "Ge", "Ge", "Ge", "Ge", "Ge", "Ge", "Ge", "Ge", "Ge", "Ge", "Ge", "Ge", "Ge", "Ge", "La", "La", "La", "Ge", "Ge", "Ge", "Ge", "Ge", "Ge", "La", "La", "Ge", "Ir", "Ir", "Ir", "Ir", "Ir", "Ir", "La", "La", "La", "Ir", "Ir", "Ir", "Ir", "Ir", "Ir", "La", "La", "La", "Ir", "Ir", "Ir", "Ir", "Ir", "Ir", "La", "La", "La", "Ir", "Ir", "Ir", "Ir", "Ir", "Ir", "La", "La", "La"], "cartesian_positions_angstrom": [[-1.76, 5.541, -16.108], [-7.126, 5.709, -16.096], [-1.781, 2.728, -16.001], [-12.422, 2.759, -15.998], [-7.064, 2.724, -16.02], [-12.423, 5.566, -15.979], [-15.016, 1.311, -15.269], [-9.84, 1.375, -15.372], [-4.498, 1.562, -15.143], [-8.385, 4.246, -14.542], [-0.419, 4.18, -14.21], [-10.847, 4.147, -14.134], [-3.075, 4.149, -14.01], [-13.538, 4.021, -13.851], [-6.06, 4.147, -13.727], [-1.707, 1.144, -13.326], [-7.36, 1.175, -13.027], [-12.189, 1.11, -13.005], [-15.051, 5.451, -12.547], [-4.479, 5.679, -12.582], [-15.039, 2.616, -12.408], [-9.708, 2.968, -12.212], [-1.22, 3.881, -11.782], [-12.121, 3.846, -11.762], [-7.35, 3.829, -11.639], [-4.235, 3.013, -11.343], [-15.972, 5.659, -10.106], [-10.03, 1.4, -10.19], [-13.976, 1.628, -10.175], [-1.905, 1.458, -10.082], [-4.035, 0.094, -9.996], [-12.06, 5.652, -10.032], [-8.064, 5.53, -9.996], [-6.197, 1.372, -9.931], [-10.051, 2.763, -8.084], [-4.004, 4.227, -8.028], [-1.957, 2.825, -8.044], [-14.014, 2.85, -8.035], [-16.017, 4.268, -8.043], [-12.013, 4.259, -8.009], [-6.055, 2.842, -7.997], [-8.076, 4.205, -7.963], [-14.047, 1.419, -6.02], [-10.033, 1.419, -6.02], [-6.02, 1.419, -6.02], [-2.007, 1.419, -6.02], [-12.04, 0.0, -6.02], [-8.027, 0.0, -6.02], [-4.013, 0.0, -6.02], [0.0, 0.0, -6.02], [-12.04, 4.257, -4.013], [-8.027, 4.257, -4.013], [-4.013, 4.257, -4.013], [0.0, 4.257, -4.013], [-10.033, 2.838, -4.013], [-6.02, 2.838, -4.013], [-2.007, 2.838, -4.013], [-14.047, 2.838, -4.013], [-10.033, 1.419, -2.007], [-6.02, 1.419, -2.007], [-2.007, 1.419, -2.007], [-14.047, 1.419, -2.007], [-8.027, 0.0, -2.007], [-4.013, 0.0, -2.007], [0.0, 0.0, -2.007], [-12.04, 0.0, -2.007], [-8.027, 4.257, 0.0], [-4.013, 4.257, 0.0], [0.0, 4.257, 0.0], [-12.04, 4.257, 0.0], [-6.02, 2.838, 0.0], [-2.007, 2.838, 0.0], [-14.047, 2.838, 0.0], [-10.033, 2.838, 0.0], [-6.02, 1.419, 2.007], [-2.007, 1.419, 2.007], [-14.047, 1.419, 2.007], [-10.033, 1.419, 2.007], [-4.013, 0.0, 2.007], [0.0, 0.0, 2.007], [-12.04, 0.0, 2.007], [-8.027, 0.0, 2.007], [-4.013, 4.257, 4.013], [0.0, 4.257, 4.013], [-12.04, 4.257, 4.013], [-8.027, 4.257, 4.013], [-2.007, 2.838, 4.013], [-14.047, 2.838, 4.013], [-10.033, 2.838, 4.013], [-6.02, 2.838, 4.013], [-2.007, 1.419, 6.02], [-14.047, 1.419, 6.02], [-10.033, 1.419, 6.02], [-6.02, 1.419, 6.02], [0.0, 0.0, 6.02], [-12.04, 0.0, 6.02], [-8.027, 0.0, 6.02], [-4.013, 0.0, 6.02], [-9.981, 2.595, 8.098], [-2.006, 2.902, 7.942], [-8.137, 4.217, 8.029], [-4.046, 4.265, 8.017], [-14.01, 2.854, 8.064], [-0.009, 4.28, 8.056], [-6.099, 2.801, 8.097], [-11.653, 0.118, 9.818], [-11.895, 4.151, 7.995], [-13.935, 1.167, 9.935], [-8.595, 5.863, 9.854], [-3.906, 0.199, 9.951], [-1.915, 1.763, 10.06], [-0.161, 0.116, 10.042], [-6.39, 1.219, 10.121], [-10.306, 2.546, 11.096], [-4.436, 3.025, 11.134], [-14.196, 4.014, 11.639], [-11.43, 5.37, 12.401], [-13.505, 1.261, 12.439], [-8.645, 5.444, 12.457], [-3.249, 5.541, 12.514], [-0.543, 5.566, 12.613], [-5.906, 5.538, 12.616], [-1.757, 2.695, 13.267], [-7.283, 2.645, 13.322], [-12.163, 2.82, 13.901], [-10.101, 1.287, 13.89], [-4.543, 4.016, 14.13], [-9.974, 4.024, 14.032], [-4.516, 1.402, 14.045], [-15.282, 1.331, 14.139], [-15.414, 4.092, 14.258], [-12.756, 5.558, 15.22], [-1.944, 5.49, 15.343], [-7.328, 5.487, 15.315], [-13.877, 2.752, 15.958], [-8.598, 2.654, 16.01], [-3.216, 2.681, 16.082], [-5.894, 2.613, 16.041], [-0.545, 2.489, 16.139], [-11.231, 2.604, 16.171], [-4.61, 5.512, 17.033], [-15.299, 5.43, 17.145], [-10.045, 5.457, 17.002], [-1.906, 1.293, 18.086], [-12.611, 1.26, 18.072], [-7.296, 1.206, 17.937], [-1.925, 4.04, 18.057], [-12.63, 4.008, 18.082], [-7.3, 4.05, 17.924], [-4.57, 2.658, 18.922], [-15.284, 2.575, 18.972], [-9.95, 2.628, 18.912], [-3.285, 5.544, 19.855], [-13.978, 5.363, 19.936], [-8.629, 5.423, 19.843], [-0.591, 5.501, 19.938], [-11.254, 5.5, 19.91], [-5.92, 5.49, 19.862], [-1.958, 2.776, 20.987], [-12.524, 2.577, 20.916], [-7.316, 2.622, 20.649]]}}], "notes_on_the_results": {"notes": ["at electron barriers under 0.28 eV the Fermi level is inside r²SCAN's own conduction band, whose electrons may hold the barrier up", "in all of its cells the two crystals have mixed, so the interface isn't abrupt: the barrier there is that of the mixed layer found, and not of the contact's own crystal and face, and the interface energy includes the heat of that reaction, as far as this thin cell and short search let it go", "the search could add or remove atoms at the chemical potentials given, as if from a reservoir, and the interface energy includes what that gained; had the two crystals been their only source, with pure elements left over, the same cells would give 0.66 J/m², or less if those elements reacted in turn"]}, "run_times": ["structure search with the learned potential PET-MAD, 3 runs (90 to 161 atoms): 448 to 1,101 s each on 16 vCPUs (AMD EPYC).", "r²SCAN relaxation in our DFT code, 3 runs (90 to 161 atoms): 145 to 713 s each on 16 vCPUs (AMD EPYC, Intel Xeon).", "r²SCAN single point in our DFT code (90 atoms): 1,109 s on 16 vCPUs (Intel Xeon).", "r²SCAN single point in our DFT code, 2 runs (161 atoms): 108 to 214 s each on 60 vCPUs (AMD EPYC, Intel Xeon)."]}